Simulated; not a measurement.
{"film": "amorphous In–Zn oxide (In:Zn = 5:1)", "defect": "an oxygen vacancy", "method": "Plane-wave PAW DFT in VASP 6.6.1, with the potentials In_d, Ga_d_GW, Zn, O and H, at 450 eV, in a periodic amorphous cell of about 72 metal atoms, made self-consistent at the one k-point (¼, ¼, ¼). Each run begins with a rough one in PBEsol, which in a charged cell gives a BRMIX warning, as it starts from neutral atoms. Every run is a single point at a structure that r²SCAN relaxed in our DFT code, in a cell that a learned potential had quenched. A defect's structure is a minimum from a search about one site. It needn't be the lowest there, nor its charge the stable one. The cell has one defect for about 100 O, and a uniform background cancels any charge. Its O are matched to the perfect film's by the least movement, which also names any vacant site, and a distance from the defect is from the nearest of that site and its H. r²SCAN and LAK are meta-GGAs, and HSE06 is a screened hybrid. A hyperfine coupling, as ESR or ENDOR sees it, is between the cell's one unpaired electron and a nucleus, with the atoms at rest, scalar relativity and no spin–orbit coupling. It has an isotropic (Fermi contact) part and a dipolar one, and its principal values include both. The core's polarisation is included for O, and left out for the metals. The nuclear g-factors are 5.586 for ¹H, −0.758 for ¹⁷O, 1.231 for ¹¹⁵In, 1.344 for ⁶⁹Ga and 0.350 for ⁶⁷Zn, from PySCF's table. An atom's spin is that within its own sphere, so the atoms' spins add up to less than one, and H's small sphere holds only about 37% of a neutral H atom's. The spread is the share of the atoms over which the spin lies, by the participation ratio of their spins' sizes. The pattern's standard deviation is that in field of all the ESR lines together, resolved splittings included, from the couplings of all the cell's In, Ga and H, taken as those isotopes, over all directions, at a g of 2 and in a much greater field. It isn't one line's width, and where one nucleus gives most of it, ESR may see separate lines. In, Ga and Zn count as bonded to O within 2.65, 2.35 and 2.5 Å, and to H within 2.45, 2.2 and 2.25, and H to O within 1.3.", "film's_making": "The film is modelled by 7 cubic, periodic and stoichiometric cells of 174 atoms, with no surface and no hydrogen of their own. A learned potential cooled each from a melt, at 30 K/ps from 1,900 to 700 K, at no pressure. Most compositions were cooled more slowly, but those like this one then tend to crystallise. 1 more of this film's cells was dropped for beginning to crystallise. r²SCAN relaxed the cells to zero pressure, though a cube keeps a shear stress of about 1 GPa, and aged them: it put a vacancy (neutral, and +2) or a proton at each O, or a hydride beside each metal atom, relaxed, undid that and relaxed again, and kept any form that was over 0.04 eV lower with no O–O or metal–metal bond. A wider search can still find lower ones. A sputtered or ALD film isn't made so, and its structure may differ.", "known_errors": "Such a form is almost never the stable one, and many sites have none. Of about 2,100, 99% lay over the mean of the two neighbouring charges in HSE06, and a neutral H atom by 1.7 to 3.2 eV. In eight small radicals in r²SCAN, each element's largest principal values were on average within 3% of those of PySCF with all electrons. In another, whose spin lies in a p orbital of O, r²SCAN's isotropic part there was 50% too large, and HSE06's 4%. At a Zn with spin in its d shell, the core's term that is left out can exceed the isotropic coupling. In six defects' cells in r²SCAN, four k-points moved the largest isotropic coupling by at most 3%, though in three the gap closed, so a larger cell, which wasn't tried, might not hold the electron so. LAK's and HSE06's values are at r²SCAN's structure, and would differ at their own. No second code has repeated a film.", "lab_check": "Against the largest principal values at ten nuclei, of interstitial Zn in ZnSe, H in CaF₂, muonium in MgO and the radicals ZnH, GaO and InO, HSE06's median miss was 5%, with eight within 30%, which passes our bars of 15% and three quarters. r²SCAN's was 5%, and LAK's 6%. But the only Ga and In among them, in GaO and InO, were 46 and 68% too small in HSE06, 30 and 44% in r²SCAN, and 10 and 12% in LAK. We found no measured coupling of a vacancy, or in a film.", "series": "Hyperfine couplings: oxygen vacancies in amorphous In–Zn oxide (In:Zn = 5:1)", "cell": {"name": "cell 6, site 100", "atoms_with_no_defect": "In60 Zn12 O102", "side_Å": 13.24, "film's_density_g/cm³": 6.63}, "charge": "+1", "metals_about_the_vacant_site_in_the_perfect_film": "In2Zn", "atoms_within_4_Å_of_the_defect_or_described_below,_by_their_numbers_in_this_cell,_xyz_in_Å": "the vacant site: 0.00 0.00 0.00; In 47: 1.04 -1.05 0.61; O 86: 1.04 1.04 1.34; Zn 69: -0.07 -0.89 -1.93; In 38: -2.50 0.27 0.10; In 8: 1.78 1.76 -0.56; O 145: -1.73 0.15 -1.95; Zn 65: -0.66 0.89 2.48; O 89: -2.05 -0.40 2.07; O 77: 2.38 -1.59 -1.06; O 129: -2.08 2.12 0.87; O 156: 0.35 -2.79 1.39; O 168: 0.25 3.10 -0.67; O 122: -2.65 -1.83 -0.43; O 153: -0.12 -2.83 -1.65; O 137: 2.92 -0.84 1.54; O 102: 1.02 -0.31 -3.42; In 13: -1.32 -3.44 0.20; O 88: 3.47 0.98 -1.38; In 35: 2.41 0.69 3.06", "about_this_form": ["This form is a separate and much higher structure, and not the next lower charge's form with one electron fewer.", "In r²SCAN this form's highest filled level lies over the conduction edge or within 0.6 eV of it, so in a larger cell the band may take its electrons."], "electrons": "one more than O²⁻, OH⁻, H⁻ and H₂ need", "spin's_spread": {"r²SCAN": 0.078, "LAK": 0.069, "HSE06": 0.062}, "atom_with_the_most_spin_in_its_sphere": {"r²SCAN": "In 47", "LAK": "In 47", "HSE06": "In 47"}, "nuclei,_which_are_any_H_and_the_atoms_with_the_most_spin_or_contact_density": [{"nucleus": "¹¹⁵In of atom 47", "neighbours": "O at 2.02, 2.11, 2.20 and 2.22 Å; nearest metal Zn at 2.77 Å", "from_the_defect_Å": 1.6, "in_the_perfect_film": "O at 2.09, 2.12, 2.14, 2.22, 2.28 and 2.45 Å; nearest metal In at 2.98 Å", "moved_from_there_Å": 3.55, "spin_in_s,_p_and_d": {"r²SCAN": "0.056 0.045 0.007", "LAK": "0.063 0.056 0.005", "HSE06": "0.070 0.048 0.009"}, "isotropic_coupling_MHz": {"r²SCAN": 1751, "LAK": 1861, "HSE06": 1954}, "principal_values_MHz": {"r²SCAN": [1693, 1700, 1861], "LAK": [1792, 1800, 1989], "HSE06": [1888, 1895, 2080]}}, {"nucleus": "¹⁷O of atom 86", "neighbours_(and_how_many_O_each_metal_has)": "Zn at 2.05 Å (5 O), In at 2.17 Å (4 O), In at 2.22 Å (4 O), In at 2.23 Å (5 O)", "from_the_defect_Å": 1.99, "in_the_perfect_film": "Zn at 1.92 Å (4 O), In at 2.12 Å (5 O), In at 2.16 Å (6 O), In at 2.20 Å (6 O)", "moved_from_there_Å": 1.02, "spin_in_s,_p_and_d": {"r²SCAN": "0.010 0.078 0.000", "LAK": "0.010 0.084 0.000", "HSE06": "0.011 0.081 0.000"}, "isotropic_coupling_MHz": {"r²SCAN": -88, "LAK": -90, "HSE06": -96}, "principal_values_MHz": {"r²SCAN": [-72, -73, -118], "LAK": [-75, -76, -120], "HSE06": [-78, -80, -130]}}, {"nucleus": "¹⁷O of atom 77", "neighbours_(and_how_many_O_each_metal_has)": "Zn at 1.97 Å (4 O), In at 2.12 Å (6 O), In at 2.20 Å (4 O), In at 2.39 Å (6 O)", "from_the_defect_Å": 3.05, "in_the_perfect_film": "Zn at 1.97 Å (4 O), In at 2.15 Å (6 O), In at 2.29 Å (6 O), In at 2.36 Å (5 O)", "moved_from_there_Å": 0.28, "spin_in_s,_p_and_d": {"r²SCAN": "0.006 0.067 0.000", "LAK": "0.007 0.069 0.000", "HSE06": "0.008 0.070 0.000"}, "isotropic_coupling_MHz": {"r²SCAN": -56.9, "LAK": -60.6, "HSE06": -62.8}, "principal_values_MHz": {"r²SCAN": [-43.8, -44.0, -82.9], "LAK": [-47.8, -48.1, -85.7], "HSE06": [-48.5, -48.9, -90.9]}}, {"nucleus": "⁶⁷Zn of atom 69", "neighbours": "O at 1.94, 1.96 and 1.96 Å; nearest metal In at 2.77 Å", "from_the_defect_Å": 2.12, "in_the_perfect_film": "O at 1.90, 1.97, 2.00 and 2.11 Å; nearest metal In at 3.00 Å", "moved_from_there_Å": 0.26, "spin_in_s,_p_and_d": {"r²SCAN": "0.017 0.026 0.014", "LAK": "0.018 0.030 0.014", "HSE06": "0.020 0.028 0.013"}, "isotropic_coupling_MHz": {"r²SCAN": 76.1, "LAK": 74.8, "HSE06": 83.6}, "principal_values_MHz": {"r²SCAN": [68.5, 71.0, 88.8], "LAK": [66.1, 68.6, 89.8], "HSE06": [75.9, 78.0, 97.0]}}, {"nucleus": "¹¹⁵In of atom 8", "neighbours": "O at 2.03, 2.04, 2.15 and 2.17 Å; nearest metal In at 3.07 Å", "from_the_defect_Å": 2.57, "in_the_perfect_film": "O at 2.09, 2.10, 2.16, 2.24, 2.46 and 2.50 Å; nearest metal In at 3.07 Å", "moved_from_there_Å": 0.64, "spin_in_s,_p_and_d": {"r²SCAN": "0.013 0.009 0.005", "LAK": "0.010 0.008 0.005", "HSE06": "0.014 0.009 0.005"}, "isotropic_coupling_MHz": {"r²SCAN": 387, "LAK": 306, "HSE06": 386}, "principal_values_MHz": {"r²SCAN": [370, 376, 415], "LAK": [287, 294, 337], "HSE06": [367, 373, 417]}}, {"nucleus": "¹¹⁵In of atom 35", "neighbours": "O at 2.05, 2.09, 2.15, 2.22 and 2.23 Å; nearest metal In at 3.13 Å", "from_the_defect_Å": 3.96, "in_the_perfect_film": "O at 2.08, 2.10, 2.12, 2.16 and 2.20 Å; nearest metal Zn at 3.19 Å", "moved_from_there_Å": 0.15, "spin_in_s,_p_and_d": {"r²SCAN": "0.003 0.002 0.001", "LAK": "0.003 0.001 0.001", "HSE06": "0.003 0.002 0.001"}, "isotropic_coupling_MHz": {"r²SCAN": 101, "LAK": 79, "HSE06": 91}, "principal_values_MHz": {"r²SCAN": [98, 99, 106], "LAK": [76, 77, 84], "HSE06": [88, 89, 96]}}], "ESR_pattern's_standard_deviation_mT": {"whole": {"r²SCAN": 185.3, "LAK": 194.2, "HSE06": 205.2}, "without_the_nucleus_that_adds_most": {"r²SCAN": 44.6, "LAK": 34.6, "HSE06": 42.9}}, "run_times": ["r²SCAN single point with spin, and hyperfine couplings, in VASP (173 atoms): 1,727 s on 16 vCPUs (Intel Xeon).", "LAK single point with spin, and hyperfine couplings, in VASP (173 atoms): 1,786 s on 16 vCPUs (Intel Xeon).", "HSE06 single point with spin, and hyperfine couplings, in VASP (173 atoms): 4,303 s on 32 vCPUs (AMD EPYC)."]}